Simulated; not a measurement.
{"series": "Reduction of Ge(IV) with n × chloride, at a net charge of −1, to Ge(II), with a proton for each electron", "what_changes": "the number of ligands, n", "about": "These values are gathered from the members' own records, and the series may have further members that aren't given here. A pair of members is compared in the methods that have both. The methods disagree on it if two put it in opposite orders, each by more than any stated margin, and it's otherwise too close to tell if one is within that margin. Signs are counted likewise. A percentage is null where the mean size is within the margin. Agreement between methods doesn't show that they're right.", "quantities": [{"quantity": "standard potential against the hydrogen electrode, in V, with no outer waters", "methods_and_checks": ["Single points in def2-TZVPD and SMD water, with any CCSD(T) in a local approximation (DLPNO) and near its basis limit, on B3LYP-D4's structures and vibrations of the lowest forms that a learned potential proposed, at 25 °C. Each species' form was chosen by ωB97M-V, allowing for outer waters, and so needn't be its lowest without them, or in another method. Against 76 potentials that were measured, or follow from measured constants, ωB97M-V's values with no outer waters were 0.47 V off on average (83% of their mean size), with a mean error of +0.43. The other methods' average misses were: PBE0-D3(BJ) 0.36, r²SCAN-D4 0.27, LC-ωPBE-D3(BJ) 0.44, CCSD(T) 0.29 (on 12). Between like-charged cases that differ only in the ion or the ligand, the 104 changes were off by 29% of their measured mean size, and 99% of the 83 of 0.2 V or more had the right sign. Within one oxidation state, the 46 changes were off by 18% of their measured mean size, and 100% of the 35 of 0.2 V or more had the right sign. The check of ωB97M-V, whose marks were 0.3 V, 50% and 85%, was missed."], "members": [{"member": "n = 1", "note": "[GeCl(OH)₄]⁻ + 2 H⁺ + 2 e⁻ ⇌ [GeCl(OH)₂]⁻ + 2 H₂O.", "ωB97M-V": -0.12, "PBE0-D3(BJ)": -0.11, "r²SCAN-D4": -0.23, "LC-ωPBE-D3(BJ)": -0.21, "CCSD(T)": -0.06}, {"member": "n = 2", "note": "[GeCl₂(OH)₃]⁻ + 2 H⁺ + 2 e⁻ ⇌ [GeCl₂(OH)]⁻ + 2 H₂O.", "ωB97M-V": -0.02, "PBE0-D3(BJ)": 0.0, "r²SCAN-D4": -0.13, "LC-ωPBE-D3(BJ)": -0.13, "CCSD(T)": 0.05}, {"member": "n = 3", "note": "[GeCl₃(OH)₂]⁻ + 2 H⁺ + 2 e⁻ ⇌ [GeCl₃]⁻ + 2 H₂O.", "ωB97M-V": 0.13, "PBE0-D3(BJ)": 0.15, "r²SCAN-D4": 0.03, "LC-ωPBE-D3(BJ)": 0.01, "CCSD(T)": 0.23}], "agreement": {"margin": 0.05, "all methods": {"on_each_member's_sign": {"agree": 1, "disagree": 0, "too_close_to_tell": 2}, "on_each_pair's_order": {"agree": 3, "disagree": 0}}, "PBE0-D3(BJ) against ωB97M-V": {"on_each_member's_sign": {"agree": 2, "disagree": 0, "too_close_to_tell": 1}, "on_each_pair's_order": {"agree": 3, "disagree": 0}, "mean_difference": 0.0167, "mean_absolute_difference_as_percent_of_the_mean_size": 18.5, "mean_absolute_difference_in_changes_between_members_as_percent_of_their_mean_size": 4.0}, "r²SCAN-D4 against ωB97M-V": {"on_each_member's_sign": {"agree": 1, "disagree": 0, "too_close_to_tell": 2}, "on_each_pair's_order": {"agree": 3, "disagree": 0}, "mean_difference": -0.107, "mean_absolute_difference_as_percent_of_the_mean_size": 118.5, "mean_absolute_difference_in_changes_between_members_as_percent_of_their_mean_size": 4.0}, "LC-ωPBE-D3(BJ) against ωB97M-V": {"on_each_member's_sign": {"agree": 1, "disagree": 0, "too_close_to_tell": 2}, "on_each_pair's_order": {"agree": 3, "disagree": 0}, "mean_difference": -0.107, "mean_absolute_difference_as_percent_of_the_mean_size": 118.5, "mean_absolute_difference_in_changes_between_members_as_percent_of_their_mean_size": 12.0}, "CCSD(T) against ωB97M-V": {"on_each_member's_sign": {"agree": 2, "disagree": 0, "too_close_to_tell": 1}, "on_each_pair's_order": {"agree": 3, "disagree": 0}, "mean_difference": 0.0767, "mean_absolute_difference_as_percent_of_the_mean_size": 85.2, "mean_absolute_difference_in_changes_between_members_as_percent_of_their_mean_size": 16.0}}}]}